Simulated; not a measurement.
{"step": "CH3O* → HCHO* + H*", "face": "HfN(100)", "about": "Part of a network of reactions for the thermal atomic layer deposition of HfN on itself. The slab was cut from the crystal at rev-vdW-DF2's lattice (a = 4.529 Å), and is 6.9 Å thick, with its lowest 50% of atoms held and Hf and N outermost. In rev-vdW-DF2 it had the lowest surface energy of 6 endings with the film's own formula, of 6 low-index faces that aren't polar, each in its smallest cell. In rev-vdW-DF2's tests of this slab with Cl, CO and an adatom, a finer k-mesh than the energies' moved an energy of adsorption by up to 0.02 eV (1.1%), a wider cell (where the site was the same) by 0.01 eV (0.6%), and more held layers by 0.07 eV (3.0%), where the percentages are of those energies' mean size. Its low work function can bring the program's warning of density in the vacuum, but 7.5 Å more vacuum moved the energies of NH₃, NH₂ and Br by at most 0.001 eV (0.1% of their binding). Vibrations are taken on a rigid slab, so by the reduced mass the stretch of a bond to one of its N, other than H's, can be a quarter or more too low.", "method": "Plane-wave PAW DFT in our DFT code. rev-vdW-DF2 made the structures and vibrations, from starts that learned potentials proposed, and r²SCAN+rVV10, optB88-vdW and RPBE are single points on those structures. optB88-vdW is close kin to rev-vdW-DF2, so their agreement shows little, and RPBE has no dispersion, so it binds large fragments too weakly. A star marks what is adsorbed. Each fragment is alone in its cell on a clean face, where a film that grows is crowded and rough. Energies are electronic, with no zero-point energy unless they say so. The slab is Hf40N40, with its lowest 40 atoms held, in a cell of 1.03 nm² by 25 Å, with a dipole correction. Its k-mesh is 2×2 shifted for structures and 3×3 for energies, which are extrapolated from a Gaussian smearing of 0.2 eV. Each energy had a search for lower electronic states. rev-vdW-DF2's also tested for a magnet, and the other methods have spin only where it found one. Wavenumbers are with the slab held still, so by the reduced mass the stretch of a bond to one of its atoms is too low, by up to about half where that atom is much the lighter. Reactants and products are each at their lowest found, and apart, from runs that aren't among those timed here. Atoms count as bonded within 1.22 times the sum of their covalent radii plus 0.1 Å, and hollows of different stacking aren't told apart.", "search": "The learned potential PET-MAD began 18 scans and 40 guesses with the bonds half made, and refined the lowest, which it also tried at 24 other places. Another learned potential climbed from 32 copies of the lowest tops. DFT tried 4 of the lowest paths, and a lower one may exist. Moves between sites and conformers are taken to be faster than the step. One calculator jumped between all these structures, which is the likely cause of any warning on its trajectory's energy.", "known_errors": ["Against 15 barriers of small molecules on Ru, Rh, Ir and NiAl, derived from measurements (three are those of functionals that match molecular beams, one of them RPBE), the mean absolute error was 0.41 eV (46% of the mean size) in rev-vdW-DF2, 0.50 (55%) in r²SCAN+rVV10, 0.35 (39%) in optB88-vdW and 0.16 (18%) in RPBE. On average rev-vdW-DF2 put the 7 from the gas 0.56 eV (77%) too low, the 5 splittings on the surface 0.29 eV (31%) too low and the 3 recombinations 0.28 eV (22%) too high. In rev-vdW-DF2, 29 differences between them of over 0.2 eV (0.87 on average) were 58% off, and 86% had the right sign. So rev-vdW-DF2 missed our pass mark (0.2 eV and 25%, with differences under 50% off and 85% right in sign). RPBE met it. Trends between faces are barely tested. No measured case had a halogen, a precursor or a large ligand, or was on Mo or a silicide.", "A random 162 steps were searched again on PET-MAD alone, about three times as hard and from another seed. In rev-vdW-DF2 its top was over 0.1 eV lower (about 14% of a typical barrier) in 24, and that much higher in 11. Only 10 of the lower ones were converged saddles that lead to the products, and those were at most 0.5 eV lower.", "As a test of the program alone, VASP made r²SCAN+rVV10 single points on the same structures for 1099 steps of smaller fragments without spin. Its barriers differed from our DFT code's by a mean 0.004 eV (0.6% of their mean size), and by at most 0.03."], "outcome": "The top is a saddle that was converged on DFT's forces, with a negative curvature along its mode. DFT relaxations from its two sides gave the structures before and after it. Those could stop at 0.05 eV/Å, so either may be a shelf and no true minimum.", "top_above_the_reactants_eV": {"rev-vdW-DF2": 1.43, "r²SCAN+rVV10": 1.44, "optB88-vdW": 1.39, "RPBE": 1.52, "range": "0.13 eV, 9% of their mean size (0.05 eV without RPBE)"}, "reaction_energy_eV": {"rev-vdW-DF2": 0.35, "r²SCAN+rVV10": 0.05, "optB88-vdW": 0.2, "RPBE": 0.39, "range": "0.34 eV, 137% of their mean size (0.30 eV without RPBE)", "signs": "agree"}, "rates": {"about": "By transition-state theory, at kT/h over the highest in free energy of the top and the two sides, with no tunnelling, diffusion or count of equivalent paths. Where two fragments meet, a constant is per site, and is to be multiplied by both coverages. The adsorbate's atoms vibrate harmonically on a rigid slab, with imaginary modes and those under 50 cm⁻¹ raised to that, which understates the entropy of what is loosely bound.", "°C": [200, 300, 400], "forward": {"rev-vdW-DF2_zero_point_change_to_the_top_eV": -0.19, "rev-vdW-DF2_prefactor_over_the_top_at_300_°C_per_s": "4.7e+11", "log10_rate_constant_per_s": {"rev-vdW-DF2": [-1.6, 0.7, 2.4], "r²SCAN+rVV10": [-1.8, 0.6, 2.3], "optB88-vdW": [-1.2, 1.1, 2.7], "RPBE": [-2.6, -0.1, 1.7], "range": [1.4, 1.2, 1.0], "range_without_RPBE": [0.6, 0.5, 0.4]}}, "backward": {"rev-vdW-DF2_zero_point_change_to_the_top_eV": -0.02, "rev-vdW-DF2_prefactor_over_the_top_at_300_°C_per_s": "2.0e+13", "log10_rate_constant_per_s": {"rev-vdW-DF2": [1.9, 3.9, 5.4], "r²SCAN+rVV10": [-1.4, 1.2, 3.0], "optB88-vdW": [0.8, 3.0, 4.6], "RPBE": [1.4, 3.5, 5.0], "range": [3.3, 2.7, 2.4], "range_without_RPBE": [3.3, 2.7, 2.4]}}}, "in_rev-vdW-DF2": {"apart": {"CH3O*": "O to 1 Hf", "HCHO*": "C to 1 Hf; O to 1 Hf", "H*": "H to 1 Hf"}, "along_the_path": {"before": {"eV_against_the_top_on_the_structures_mesh": -1.37, "parting_C1–H3_Å": 1.12, "bonded": "O to 1 Hf"}, "top": {"eV_against_the_top_on_the_structures_mesh": 0.0, "parting_C1–H3_Å": 2.52, "bonded": "H to 1 Hf; O to 1 Hf"}, "after": {"eV_against_the_top_on_the_structures_mesh": -0.99, "parting_C1–H3_Å": 4.01, "bonded": "C to 1 Hf; H to 1 Hf; O to 1 Hf"}}, "at_the_top": {"bonds_to_the_slab_Å": {"H3–Hf(s)": [1.94], "O5–Hf(s)": [2.15]}, "own_bonds_Å": {"C1–H2": 1.1, "C1–H4": 1.1, "C1–O5": 1.26}, "bader_charge_e": -0.9, "bader_charges_e": {"C1": 0.77, "H2": 0.04, "H3": -0.56, "H4": 0.04, "O5": -1.19}, "work_function_eV": {"clean": 2.87, "with_it": 3.11}, "d_band_centre_of_the_bonded_atoms_when_clean_eV": 1.44, "moment_of_the_cell_μB": 0.27, "largest_move_of_a_slab_atom_Å": 0.19, "wavenumbers_cm-1": "126i 81 178 216 267 305 441 509 851 1186 1336 1355 1504 2946 3054", "structure_Å": "C1 0.00 0.00 2.93; H2 -1.02 0.24 2.62; H3 -0.23 2.32 1.99; H4 0.30 0.19 3.97; O5 0.82 -0.54 2.14; Hf(s) -0.23 2.41 0.05; Hf(s) 0.80 -0.66 -0.01"}}, "run_times": ["a search for a fragment's poses with the learned potential PET-MAD (85 atoms): 92 s on 16 vCPUs (Intel Xeon).", "a search for a step's saddles with the learned potential PET-MAD (85 atoms): 790 s on 16 vCPUs (AMD EPYC).", "rev-vdW-DF2 search for a saddle and its ends in our DFT code, with the learned potential PET-MAD choosing the steps, 2 runs (85 atoms): 1,060 to 1,321 s each on 16 vCPUs (AMD EPYC, Intel Xeon).", "rev-vdW-DF2 relaxation of a slab in our DFT code (80 atoms): 41 s on 16 vCPUs (AMD EPYC).", "rev-vdW-DF2 single point on a slab in our DFT code, with a search for lower electronic states, 3 runs (80 to 85 atoms): 50 to 641 s each on 16 vCPUs (AMD EPYC, Intel Xeon).", "r²SCAN+rVV10 single point on a slab in our DFT code, with a search for lower electronic states, 2 runs (80 to 85 atoms): 185 to 1,131 s each on 16 vCPUs (AMD EPYC, Intel Xeon).", "optB88-vdW single point on a slab in our DFT code, with a search for lower electronic states, 2 runs (80 to 85 atoms): 68 to 470 s each on 16 vCPUs (AMD EPYC, Intel Xeon).", "RPBE single point on a slab in our DFT code, with a search for lower electronic states, 2 runs (80 to 85 atoms): 60 to 398 s each on 16 vCPUs (AMD EPYC).", "searches for saddles and their ends with a learned potential, and not DFT (85 atoms): 18 s on one shared H100.", "rev-vdW-DF2 force constants of an adsorbate by finite differences in our DFT code (85 atoms): 518 s on 16 vCPUs (AMD EPYC)."]}